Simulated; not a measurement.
{"formula": "BaMgIn", "space_group": "P4/nmm", "property": "Bader charges", "method": {"name": "r²SCAN, with Bader's analysis of the density", "program": "our DFT code", "known_error": "In our tests on over 100 crystals, our DFT code's and VASP's mean charges of an element differed by 0.01 e in the median, and by about 0.3 e at most, in perchlorates, where our DFT code's match a calculation with all the electrons."}, "notes": ["A Bader charge is not an oxidation state: in a salt it's usually smaller, and in an alloy it also counts how the atoms share the space.", "Our own script averages the atoms' charges, and gives any maximum of the density on a bond between two like atoms of a non-metal or metalloid to those atoms.", "Electrons between the atoms, as in an electride, count as an atom's unless the density has a maximum there."], "values": {"mean_charges_e": {"Ba": 1.13, "Mg": 1.21, "In": -2.34}, "mean_basin_volumes_Å3": {"Ba": 34.4, "Mg": 11.2, "In": 57.9}}, "structure": {"origin_choice": 2, "cell": {"a": 5.008, "c": 8.252}, "sites": [["Ba", "2c", 0.25, 0.25, 0.3312], ["Mg", "2a", 0.75, 0.25, 0], ["In", "2c", 0.25, 0.25, 0.7955]], "relaxed_in": "r²SCAN", "starting_structure": "a calculated one from the Alexandria database"}, "ground_state": {"method": "r²SCAN", "program": "our DFT code", "energy_above_hull_meV_per_atom": 0, "magnetic_order": "none"}, "run_times": {"this_property": ["Our DFT code, r²SCAN single point with Bader charges (6 atoms, 392 k-points): 11 s on 4 vCPUs (AMD EPYC)."]}}